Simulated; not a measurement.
{"formula": "Y2IrSi", "space_group": "P2_1/m", "property": "Bader charges", "method": {"name": "r²SCAN, with Bader's analysis of the density", "program": "our DFT code", "known_error": "In our tests on over 100 crystals, our DFT code's and VASP's mean charges of an element differed by 0.01 e in the median, and by about 0.3 e at most, in perchlorates, where our DFT code's match a calculation with all the electrons."}, "notes": ["A Bader charge is not an oxidation state: in a salt it's usually smaller, and in an alloy it also counts how the atoms share the space.", "Our own script averages the atoms' charges, and gives any maximum of the density on a bond between two like atoms of a non-metal or metalloid to those atoms.", "Electrons between the atoms, as in an electride, count as an atom's unless the density has a maximum there.", "The values leave out spin–orbit coupling."], "values": {"mean_charges_e": {"Y": 1.65, "Ir": -2.34, "Si": -0.96}, "mean_basin_volumes_Å3": {"Y": 16.2, "Ir": 31.3, "Si": 24.8}}, "structure": {"cell": {"a": 5.597, "b": 4.151, "c": 8.029, "beta": 108.32}, "sites": [["Y", "2e", 0.1956, 0.25, 0.4142], ["Y", "2e", 0.7274, 0.25, 0.9382], ["Ir", "2e", 0.1629, 0.25, 0.7778], ["Si", "2e", 0.6426, 0.25, 0.2873]], "relaxed_in": "r²SCAN", "starting_structure": "a calculated one from the Alexandria database"}, "ground_state": {"method": "r²SCAN", "program": "our DFT code", "energy_above_hull_meV_per_atom": 59, "magnetic_order": "none"}, "notes_on_the_results": {"notes": ["The remaining notes are on the crystal's structure and ground state.", "Another structure of this formula, one from Alexandria in space group Amm2, lies 15 meV per atom below the crystal."]}, "run_times": {"this_property": ["Our DFT code, r²SCAN single point with Bader charges (8 atoms, 480 k-points): 13 s on 16 vCPUs (Intel Xeon)."]}}